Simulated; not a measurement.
{"formula": "C15H18BrNO3", "space_group": "P2_1", "property": "spin–orbit splittings at the band edges", "method": {"name": "r²SCAN with spin–orbit coupling", "program": "dft", "known_error": "In our tests on 11 semiconductors with no atom heavier than tellurium, r²SCAN's split-off energies were typically 5% under the measured ones (in Carrier and Wei, arXiv:cond-mat/0403409), while its gaps are usually too narrow, and its spin splittings have had only one test against measurement (Sakano et al., arXiv:1205.3005)."}, "notes": ["The bands, and so the gap, were made self-consistent with spin–orbit coupling, with no atom moved.", "Coordinates of k are in the reciprocal axes of the conventional cell.", "The remaining notes are on the crystal's structure and ground state.", "In a crystal of molecules, the gap in r²SCAN+rVV10 was typically 35 to 45% narrower than by G₀W₀ in our tests."], "values": {"r²SCAN_gap_without_the_coupling_eV": 2.86, "r²SCAN_gap_with_the_coupling_eV": 2.85, "valence_top_at": "Γ", "conduction_bottom_at": "near k = (0.33, 0.42, −0.42)", "valence_spin_splitting_meV": 0, "valence_spin_splitting_coefficient_α_eV_Å": "under 0.05", "conduction_spin_splitting_meV": 0}, "structure": {"cell": {"a": 7.289, "b": 6.233, "c": 15.733, "beta": 100.61}, "sites": [["C", "2a", 0.1008, -0.0027, 0.2417], ["C", "2a", 0.0782, 0.3913, 0.94], ["C", "2a", 0.1337, 0.8862, 0.0908], ["C", "2a", 0.1089, 0.5, 0.7884], ["C", "2a", 0.1821, 0.8327, 0.1871], ["C", "2a", 0.1631, 0.5499, 0.8847], ["C", "2a", 0.1787, 0.7708, 0.5903], ["C", "2a", 0.1929, 0.7312, 0.5047], ["C", "2a", 0.2221, 0.6658, 0.7473], ["C", "2a", 0.2395, 0.6211, 0.6553], ["C", "2a", 0.2697, 0.5383, 0.4847], ["C", "2a", 0.3156, 0.4282, 0.6326], ["C", "2a", 0.3312, 0.3853, 0.5476], ["C", "2a", 0.3748, 0.5598, 0.897], ["C", "2a", 0.4099, 0.6696, 0.8111], ["H", "2a", 0.138, 0.9586, 0.3106], ["H", "2a", 0.1246, 0.6745, 0.1975], ["H", "2a", 0.1145, 0.4335, 1.0085], ["H", "2a", 0.119, 0.9215, 0.6065], ["H", "2a", 0.1125, 0.7123, 0.8957], ["H", "2a", 0.157, 0.157, 0.2326], ["H", "2a", 0.136, 0.2311, 0.9328], ["H", "2a", 0.1447, 0.8491, 0.455], ["H", "2a", 0.1918, 0.0439, 0.0795], ["H", "2a", 0.1625, 0.3391, 0.7778], ["H", "2a", 0.1985, 0.7696, 0.0538], ["H", "2a", 0.1556, 0.8223, 0.7507], ["H", "2a", 0.333, 0.8166, 0.208], ["H", "2a", 0.3644, 0.3082, 0.6817], ["H", "2a", 0.3903, 0.2354, 0.5307], ["H", "2a", 0.432, 0.3976, 0.897], ["H", "2a", 0.4709, 0.0692, 0.9881], ["H", "2a", 0.5227, 0.5924, 0.7862], ["O", "2a", 0.3507, 0.4159, 0.1539], ["O", "2a", 0.369, 0.0289, 0.8466], ["O", "2a", 0.4628, 0.6718, 0.9714], ["N", "2a", 0.4809, 0.8895, 0.8343], ["Br", "2a", 0.2914, 0.4799, 0.3682]], "relaxed_in": "r²SCAN+rVV10", "starting_structure": "a measured one from the Crystallography Open Database"}, "ground_state": {"method": "r²SCAN+rVV10", "program": "dft", "energy_above_hull_meV_per_atom": 267, "magnetic_order": "none"}, "notes_on_the_results": {"notes": ["Without the coupling, neither edge is a threefold level that lies clear of the other bands, so no split-off energy is given.", "Spins at the valence edge: the band's two branches lie within 1 meV of each other. Near Γ they have no splitting that is linear in k, or one with a coefficient under 0.05 eV Å. The fit gives about 0.018, which is too small to be resolved here.", "Spins at the conduction edge: the band's two branches lie within 1 meV of each other. The edge lies 0.167 Å⁻¹ from the zone-boundary point k = (0.5, 0.5, −0.5), where time reversal makes them meet, and 1.2 meV lower than the band there. That is more than the splitting, so the edge has been moved by something else, and no linear coefficient describes it.", "The remaining notes are on the crystal's structure and ground state.", "Its volume ends 6% smaller than in the measured structure from which it began. The calculation leaves out thermal and zero-point expansion."]}, "run_times": {"this_property": ["r²SCAN single point, 2 runs (76 atoms): 8 s (18 k-points) and 39 s (60 k-points) on 16 vCPUs.", "r²SCAN single point with band energies, 2 runs (76 atoms, 18 k-points): 22 s (bands at 26 k-points) and 30 s (bands at 41 k-points) on 16 vCPUs.", "r²SCAN+SOC single point with band energies (76 atoms, 18 k-points, with a search for the band edges over many further k-points): 6.9 min on 16 vCPUs (Intel Xeon).", "Together these used 2.3 vCPU-hours."]}}